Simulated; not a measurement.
{"material": "amorphous SiO₂/largely crystalline HfO₂ with an oxide layer of 50% Gd and 50% Ta", "family": "dipole layers between amorphous silica and largely crystalline hafnia", "design": {"dopant": "Gd", "codopant": "Ta", "share": 50}, "added_cations_1e14_per_cm2": {"Gd": 3.63, "Ta": 3.63}, "method": "Learned potentials made this structure. NEP89 quenched the two films, and PET-MAD relaxed them, and then, with every mass set to 25 u, melted the middle of the stack at 5000 K, held it at 3200 K for 4.5 ps, cooled it to 1400 K in 9 ps and then to 100 K, and relaxed it. r²SCAN in VASP at 420 eV (PAW, Γ point, dipole correction) then relaxed it for up to 12 steps, towards 0.12 eV/Å. Atoms tagged 0 stayed where the potentials put them, and those tagged 2 moved as one body. A threshold shift is the vacuum step of a blank, which is the same stack with a layer of HfO₂, less this stack's. The learned potential is poor for open 4f shells, so it melted Y in place of Gd, and only the DFT relaxation tells the two apart. There Gd is trivalent, with its 4f electrons held in the core, so their levels are left out of the gap. Our DFT code has no PAW file of Eu, Gd or Yb with 4f in the core, so VASP calculated these cells. The undoped ones are our DFT code's.", "check_against_measurements": "This method missed its check: for six elements, differences between mean shifts were 0.32 V off, where 0.25 was allowed and predicting no change gives 0.44. That supports a large change's direction, and not its size. The other quantities are unchecked. Measured with Gd alone, in other stacks: about −0.35 V from a cap of unknown dose, though +0.11 V without the gate's silicon overlayer (Caraveo-Frescas et al., Applied Physics Letters, 2012).", "limits": "There is no silicon channel, gate metal or fixed charge, and the layer was put at the interface by hand. The potentials have no explicit long-range electrostatics. PET-MAD's energies favour large dipoles more than r²SCAN's do, so it probably exaggerates differences between layers. The slab's free faces can set its gap. The melt's height is fixed by an assumed volume for each oxide, which the added thickness mostly repeats.", "note": "This is one small glass. Its step scatters from glass to glass by 0.6 to 1.2 V, depending on the layer, so only the mean of many is a prediction. A state's shares are of its weight inside VASP's PAW spheres, and another division would give other shares.", "zero_of_the_shifts": "The blank only adds HfO₂ to HfO₂, which should shift nothing, yet its vacuum step lies 0.26 ± 0.05 V from that of the stack with no layer, for an unknown cause. So the zero of these shifts is unsure by about that much, and those from the blank were mostly more negative than the measured ones. This layer's mean shift is negative from the blank and positive from the stack with no layer, so the calculation doesn't show which way it moves a threshold.", "threshold_shift_of_all_cells_V": {"mean": -0.164, "standard_error": 0.07, "cells": 128, "mean_from_the_stack_with_no_layer": 0.1}, "r2SCAN": {"vacuum_step_hafnia_less_silica_eV": -1.902, "slab_gap_eV": 4.055, "highest_filled_state_shares": {"O": 0.9, "Si": 0.0, "Hf": 0.1, "Ta": 0.0, "Gd": 0.01}, "lowest_empty_state_shares": {"O": 0.16, "Si": 0.0, "Hf": 0.29, "Ta": 0.55, "Gd": 0.01}, "threshold_shift_V": 0.222, "largest_force_left_eV_per_angstrom": 0.215, "dopants": {"Gd": {"effective_coordination_number": 5.18, "oxygen_bond_angstrom": 2.263, "share_of_its_oxygens_on_Si": 0.45, "share_of_its_oxygens_on_Hf": 0.59}, "Ta": {"effective_coordination_number": 4.7, "oxygen_bond_angstrom": 1.919, "share_of_its_oxygens_on_Si": 0.26, "share_of_its_oxygens_on_Hf": 0.47}}, "Si_O_Si_bridges": 41, "oxygens_on_one_Si": 14, "O_O_bonds": 0}, "structure_from_the_learned_potentials": {"cell_angstrom": [10.5, 10.5, 30.0], "elements": "O O Si O O Si O Si Si O O O Si O O O O O O O O O O Si O O O O O Si Si O Si Si O O O O Si O O O O Si Si O Si Si Si O O Si Si O Si O O O Si O O O Si O Si O O Si O O O Si O O Hf O O O Hf O Hf O O O O O O Hf O O Hf O O O O O Hf O Hf O Hf O Hf O Hf Hf O Hf Hf Hf O Hf O O Hf O O Hf O Hf O Hf O O O O O O O O Hf Hf O Hf O O O O Hf O Hf O O O O O O O O O O O O Ta O O Gd Gd O O Ta Ta Gd O Gd O O Ta", "tags": "101110010000011110111100011001100101111000100010100000101101001000011010121221211211122112111121122211222212222121212122112212211112111222211212111111111111111111111111", "positions_angstrom": [[7.068, 7.214, 11.658], [4.267, 9.809, 8.95], [1.36, 0.903, 11.387], [10.088, 3.928, 10.847], [0.353, 1.497, 10.305], [1.011, 0.326, 6.903], [6.202, 9.382, 7.03], [7.609, 0.696, 12.066], [4.406, 6.244, 7.372], [1.91, 1.123, 5.802], [3.037, 5.492, 7.762], [6.726, 3.792, 5.342], [10.164, 8.204, 6.79], [0.961, 6.176, 10.201], [8.872, 1.724, 11.894], [0.788, 9.981, 11.941], [8.268, 3.181, 15.874], [7.624, 4.59, 7.76], [2.46, 8.706, 10.463], [7.419, 0.208, 13.561], [1.66, 1.859, 12.62], [2.73, 0.72, 10.532], [8.337, 10.475, 8.02], [10.288, 6.881, 9.332], [7.386, 8.302, 9.069], [1.871, 3.881, 9.486], [7.784, 9.808, 11.153], [5.408, 3.419, 7.624], [9.9, 5.67, 8.326], [1.9, 8.795, 12.028], [6.819, 6.113, 12.846], [10.489, 1.35, 7.608], [3.357, 1.663, 6.328], [1.089, 4.622, 10.698], [8.288, 2.269, 6.689], [1.932, 4.498, 12.064], [6.757, 4.527, 12.416], [3.258, 0.968, 17.67], [7.876, 8.243, 10.633], [9.252, 4.658, 5.838], [2.946, 2.609, 7.609], [0.332, 9.541, 6.177], [3.006, 9.391, 13.159], [2.288, 4.052, 7.938], [7.985, 3.82, 6.37], [8.599, 2.178, 9.324], [5.942, 3.349, 11.598], [4.647, 9.438, 7.409], [2.776, 9.989, 9.486], [0.233, 6.815, 6.155], [1.908, 10.267, 8.127], [6.268, 4.406, 8.613], [8.918, 1.454, 7.927], [4.84, 5.424, 6.006], [8.118, 1.912, 16.95], [10.433, 8.205, 8.404], [1.575, 7.359, 12.568], [6.255, 3.789, 10.071], [7.622, 9.087, 7.684], [9.297, 7.459, 10.507], [4.16, 0.255, 6.556], [5.475, 5.844, 8.58], [9.57, 2.411, 10.608], [4.175, 7.852, 7.162], [10.364, 5.351, 6.794], [8.543, 8.26, 6.631], [1.026, 4.237, 6.937], [3.121, 8.886, 14.71], [5.447, 6.554, 13.61], [4.233, 2.712, 5.412], [6.373, 1.779, 11.735], [5.255, 3.833, 6.027], [10.165, 8.18, 17.01], [6.702, 0.816, 24.598], [6.983, 2.61, 20.453], [6.705, 4.316, 24.607], [1.451, 0.814, 24.598], [8.039, 0.875, 20.69], [2.746, 9.556, 24.229], [0.326, 7.883, 20.988], [7.007, 5.924, 20.532], [9.472, 2.564, 22.838], [5.536, 0.915, 20.981], [0.282, 0.66, 21.044], [1.994, 2.415, 15.158], [9.144, 7.816, 24.65], [6.75, 6.062, 22.646], [5.178, 7.138, 15.784], [3.006, 7.948, 20.977], [6.747, 9.566, 22.64], [8.432, 7.816, 17.8], [5.04, 9.715, 19.17], [5.547, 2.484, 18.936], [0.664, 10.286, 18.704], [6.751, 2.572, 22.644], [0.813, 6.157, 18.668], [1.49, 2.402, 20.608], [1.499, 6.06, 22.646], [2.749, 2.56, 24.232], [6.703, 7.817, 24.599], [6.685, 9.757, 20.482], [5.617, 4.249, 20.95], [7.998, 9.562, 24.224], [4.219, 9.558, 22.838], [0.085, 0.814, 23.124], [7.999, 2.562, 24.228], [3.957, 7.17, 17.331], [7.999, 6.063, 24.231], [2.748, 6.058, 24.233], [0.084, 7.813, 23.125], [3.892, 7.81, 24.656], [9.49, 0.734, 19.214], [3.897, 4.308, 24.658], [0.714, 4.405, 20.886], [5.333, 7.81, 23.128], [1.329, 5.813, 16.02], [4.221, 6.06, 22.845], [4.506, 4.344, 19.016], [1.451, 7.81, 24.601], [0.088, 4.313, 23.128], [3.35, 5.755, 19.797], [4.231, 7.65, 19.336], [9.143, 0.81, 24.649], [9.47, 9.564, 22.832], [0.731, 3.378, 17.203], [3.891, 0.805, 24.651], [1.501, 2.57, 22.645], [6.07, 5.204, 16.012], [0.022, 2.458, 19.345], [6.887, 7.848, 16.536], [1.5, 7.497, 17.109], [5.338, 4.312, 23.132], [5.764, 5.994, 18.959], [1.578, 6.316, 20.533], [2.818, 0.601, 20.496], [4.224, 2.562, 22.844], [1.497, 9.561, 22.642], [9.147, 4.311, 24.652], [5.333, 0.81, 23.126], [5.904, 7.832, 20.863], [1.561, 9.437, 20.426], [1.454, 4.313, 24.606], [8.127, 2.458, 18.51], [9.471, 6.063, 22.842], [6.789, 1.127, 16.629], [8.758, 5.702, 17.048], [1.976, 9.35, 15.778], [3.208, 7.264, 14.819], [8.091, 9.476, 18.997], [3.172, 4.47, 14.436], [9.465, 0.98, 17.029], [2.342, 8.404, 18.743], [3.201, 2.906, 19.736], [4.184, 1.061, 19.228], [4.327, 1.683, 14.054], [8.001, 5.994, 14.023], [5.853, 0.438, 14.9], [3.214, 6.058, 12.956], [4.656, 9.172, 15.247], [4.4, 3.531, 12.088], [3.074, 2.826, 13.423], [2.091, 4.118, 16.185], [1.233, 0.844, 16.708], [8.175, 4.24, 20.442], [9.844, 4.491, 18.802], [8.464, 6.712, 19.471], [3.6, 4.182, 17.264], [7.824, 5.003, 15.643]]}, "structure_after_r2SCAN": {"cell_angstrom": [10.5, 10.5, 30.0], "elements": "O O Si O O Si O Si Si O O O Si O O O O O O O O O O Si O O O O O Si Si O Si Si O O O O Si O O O O Si Si O Si Si Si O O Si Si O Si O O O Si O O O Si O Si O O Si O O O Si O O Hf O O O Hf O Hf O O O O O O Hf O O Hf O O O O O Hf O Hf O Hf O Hf O Hf Hf O Hf Hf Hf O Hf O O Hf O O Hf O Hf O Hf O O O O O O O O Hf Hf O Hf O O O O Hf O Hf O O O O O O O O O O O O Ta O O Gd Gd O O Ta Ta Gd O Gd O O Ta", "tags": "101110010000011110111100011001100101111000100010100000101101001000011010121221211211122112111121122211222212222121212122112212211112111222211212111111111111111111111111", "positions_angstrom": [[7.038, 7.3, 11.579], [4.267, 9.809, 8.95], [1.375, 0.978, 11.358], [10.09, 3.986, 10.832], [0.392, 1.594, 10.268], [1.011, 0.326, 6.903], [6.202, 9.382, 7.03], [7.659, 0.754, 12.074], [4.406, 6.244, 7.372], [1.91, 1.123, 5.802], [3.037, 5.492, 7.762], [6.726, 3.792, 5.342], [10.164, 8.204, 6.79], [0.984, 6.209, 10.193], [8.917, 1.779, 11.885], [0.734, 10.075, 11.893], [8.319, 3.547, 15.818], [7.624, 4.59, 7.76], [2.402, 8.728, 10.438], [7.506, 0.27, 13.575], [1.673, 1.933, 12.592], [2.742, 0.741, 10.514], [8.337, 10.475, 8.02], [10.288, 6.881, 9.332], [7.386, 8.302, 9.069], [1.888, 3.899, 9.493], [7.806, 9.878, 11.134], [5.408, 3.419, 7.624], [9.9, 5.67, 8.326], [1.825, 8.876, 11.989], [6.844, 6.252, 12.805], [10.489, 1.35, 7.608], [3.357, 1.663, 6.328], [1.098, 4.656, 10.688], [8.288, 2.269, 6.689], [1.948, 4.575, 12.059], [6.75, 4.653, 12.424], [3.322, 1.446, 17.551], [7.902, 8.309, 10.614], [9.252, 4.658, 5.838], [2.946, 2.609, 7.609], [0.332, 9.541, 6.177], [2.998, 9.521, 13.012], [2.288, 4.052, 7.938], [7.985, 3.82, 6.37], [8.599, 2.178, 9.324], [5.963, 3.444, 11.613], [4.647, 9.438, 7.409], [2.774, 10.002, 9.477], [0.233, 6.815, 6.155], [1.908, 10.267, 8.127], [6.268, 4.406, 8.613], [8.918, 1.454, 7.927], [4.84, 5.424, 6.006], [8.162, 2.306, 16.907], [10.433, 8.205, 8.404], [1.504, 7.465, 12.594], [6.32, 3.811, 10.077], [7.622, 9.087, 7.684], [9.314, 7.493, 10.509], [4.16, 0.255, 6.556], [5.475, 5.844, 8.58], [9.586, 2.462, 10.586], [4.175, 7.852, 7.162], [10.364, 5.351, 6.794], [8.543, 8.26, 6.631], [1.026, 4.237, 6.937], [3.19, 9.123, 14.576], [5.515, 6.754, 13.599], [4.233, 2.712, 5.412], [6.417, 1.88, 11.829], [5.255, 3.833, 6.027], [10.271, 8.661, 16.964], [6.835, 1.367, 24.472], [7.062, 3.128, 20.34], [6.838, 4.866, 24.482], [1.584, 1.365, 24.473], [8.117, 1.388, 20.6], [2.879, 10.107, 24.104], [0.442, 8.417, 20.884], [7.084, 6.447, 20.413], [9.605, 3.115, 22.713], [5.628, 1.462, 20.857], [0.39, 1.19, 20.946], [1.96, 2.771, 15.082], [9.277, 8.367, 24.525], [6.883, 6.613, 22.52], [5.252, 7.474, 15.717], [3.132, 8.505, 20.875], [6.88, 10.117, 22.515], [8.509, 8.307, 17.684], [5.117, 10.238, 19.069], [5.623, 3.038, 18.812], [0.756, 10.768, 18.643], [6.884, 3.123, 22.518], [0.93, 6.612, 18.565], [1.588, 2.936, 20.494], [1.632, 6.611, 22.52], [2.882, 3.111, 24.106], [6.836, 8.368, 24.474], [6.77, 10.284, 20.363], [5.706, 4.788, 20.832], [8.131, 10.113, 24.099], [4.352, 10.109, 22.713], [0.218, 1.365, 22.999], [8.132, 3.113, 24.103], [4.011, 7.633, 17.248], [8.132, 6.614, 24.106], [2.881, 6.608, 24.108], [0.217, 8.364, 23.0], [4.025, 8.361, 24.53], [9.584, 1.223, 19.165], [4.03, 4.859, 24.532], [0.819, 4.937, 20.787], [5.466, 8.361, 23.003], [1.358, 6.234, 15.893], [4.354, 6.611, 22.72], [4.58, 4.881, 18.894], [1.584, 8.36, 24.476], [0.221, 4.864, 23.003], [3.461, 6.286, 19.727], [4.315, 8.169, 19.229], [9.276, 1.361, 24.524], [9.603, 10.115, 22.707], [0.737, 3.838, 17.087], [4.024, 1.356, 24.526], [1.634, 3.121, 22.519], [6.178, 5.602, 16.031], [0.106, 2.947, 19.26], [6.924, 8.29, 16.461], [1.574, 7.887, 17.034], [5.471, 4.863, 23.007], [5.84, 6.529, 18.85], [1.69, 6.854, 20.418], [2.895, 1.144, 20.37], [4.357, 3.113, 22.719], [1.63, 10.112, 22.516], [9.28, 4.862, 24.526], [5.466, 1.361, 23.0], [6.007, 8.363, 20.752], [1.678, 9.957, 20.328], [1.587, 4.864, 24.481], [8.19, 2.896, 18.449], [9.604, 6.614, 22.716], [6.826, 1.517, 16.607], [8.848, 6.197, 16.936], [2.071, 9.643, 15.648], [3.319, 7.509, 14.727], [8.164, 9.955, 18.913], [3.231, 4.733, 14.349], [9.506, 1.377, 16.994], [2.386, 8.832, 18.674], [3.293, 3.441, 19.627], [4.264, 1.603, 19.102], [4.284, 1.89, 13.992], [8.091, 6.23, 13.9], [5.91, 0.757, 14.854], [3.288, 6.273, 12.832], [4.721, 9.456, 15.072], [4.405, 3.667, 12.009], [3.017, 3.038, 13.362], [2.115, 4.535, 16.076], [1.269, 1.14, 16.58], [8.23, 4.758, 20.324], [9.907, 4.984, 18.704], [8.539, 7.214, 19.346], [3.601, 4.693, 17.192], [7.924, 5.378, 15.587]]}, "run_times": ["melt and quench of 2 cells with the learned potential PET-MAD, 64 runs (168 atoms): 2,312 to 5,656 s each on 4 vCPUs (AMD EPYC, Intel Xeon).", "r²SCAN relaxation in VASP, 128 runs (168 atoms): 1,260 to 5,704 s each on 16 vCPUs (AMD EPYC, Intel Xeon).", "HSE06 single point in VASP, 4 runs (168 atoms): 2,047 to 4,325 s each on 16 vCPUs (AMD EPYC)."]}